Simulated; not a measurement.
{"title": "On LaF₃(0001), one La atom takes 2 Cl in exchange for the surface's halide", "sort": "ligand exchange", "process": "A model of a step in thermal atomic layer etching. Materials and reagents are varied systematically, so this pair needn't be a known or workable etch.", "surface": "LaF₃(0001). The reacting atom is one of the top La atoms, chosen for its low coordination. It starts with 9 F as neighbours, of which no F is terminal.", "notation": "Each energy is that of its equation's right side less the left, so it's negative where energy is released. What isn't in square brackets is a gas.", "series": [{"series": "On fluorides and fluorinated surfaces, a metal atom takes 2 Cl in exchange for the surface's halide", "what_changes": "the surface", "here": "LaF₃(0001)"}, {"series": "On LaF₃(0001), one La atom takes 2 of an anionic ligand in exchange for the surface's halide", "what_changes": "the ligand", "here": "Cl"}, {"series": "On LaF₃(0001), one La atom takes one Cl after another", "what_changes": "their number", "here": 2}], "method": {"slab": "The slab was cut from the crystal, at r²SCAN+rVV10's lattice, as a stoichiometric and nonpolar one whose ending the learned potential PET-MAD chose. Both its sides were relaxed in r²SCAN+rVV10 before its lowest atoms were held. For this record DFT relaxed all but the 24 held atoms of the slab's 108 (La₂₇F₈₁), in a periodic cell of 12.39 by 12.39 Å at 60° (1.33 nm²) that is 30 Å high.", "dft": "Plane-wave PAW DFT in our DFT code, with a cutoff of 570 eV (around which the plane waves fade out), the Γ point alone, Gaussian smearing of 0.02 eV and a dipole correction. Each gas is one molecule in a box, at the same cutoff. Structures were converged on r²SCAN+rVV10's own forces, to 0.03 eV/Å unless a doubt says otherwise, by our optimiser, in which a learned potential only chooses the next point. Each energy is then a single point with a search for lower electronic states, magnetic ones included. The values in HSE06-D3(BJ), rev-vdW-DF2, RPBE and ωB97M-V are such single points on r²SCAN+rVV10's structures, and not those methods' own minima or saddles. RPBE has no dispersion term, so can put a state that dispersion binds, as it does a large adsorbed molecule, far too high.", "search": "Each changed surface was searched with the potential PET-MAD-S 1.6, learned from r²SCAN without spin, with D3(BJ) added, in 144 to 480 relaxations from random starts, short hot dynamics, ligands placed anew and hops of anions. Only forms in which every ligand is whole and bonded to the reacting atom, and no other metal atom has moved by over 1.6 Å, were counted. Those counts include a deeper search, from new starts and with more moves of anions, for the surface with 2 Cl on its La atom and 2 F fewer and the surface without its La atom and 3 F. The vacancy was also searched without the limit on moves, which gained 0.1 eV at most. Molecules' shapes and spins were searched with the learned potential OrbMol-v2. DFT relaxed the lowest one or few of each, and its own lowest is given. A lower form may exist.", "crystal": "The bulk crystal is LaF₃ in the space group P-3c1, relaxed in r²SCAN+rVV10, with a 4×4×3 mesh of k-points."}, "known_errors": ["This sort missed our check against the temperatures at which chlorosilanes and TiCl₄ begin to etch fluoride powders, which tests only an order. Over 17 cases, the energy of an atom's whole removal from one flat face in r²SCAN+rVV10 put 28 of 38 like pairs (74%) in the measured order, where the mark was 75% and chance gives 50%. Those cases rest on seven slabs, and no other ligand or sort of surface was tested.", "A search with twice the effort and another seed led DFT to a form of one of the changed surfaces over 0.1 eV lower in 11 of 46 repeated cases (by up to 1.33 eV). Those repeats were made without any deeper search. On halides, slabs with 1.5 to 2.1 times the atoms changed 12 cases' energies by 0.076 eV on average (2.1% of their mean size), and by at most 0.22. VASP, on the same structures and where it found the same total moments, changed 26 cases' energies by 0.035 eV on average (1.3% of their mean size), and by at most 0.18. A finer k-mesh changed 24 cases' energies by 0.007 eV on average (0.2% of their mean size), and by at most 0.08.", "With two or more ligands on the atom, one search alone can miss a far lower form. ", "Molecules and crystals passed our check of the changes between like cases, against measured or tabulated enthalpies, which include the vibrations that these energies lack. r²SCAN+rVV10's mean errors, with their shares of the enthalpies' mean size, were 0.17 eV (5%) for 19 sublimations of halides, 0.10 eV (9%) for 13 gaseous dimers and adducts, 0.31 eV (33%) for 9 gas reactions that each exchange two to four F for Cl (half of it from InF₃ alone) and 0.33 eV (35%) for 4 reactions that form gaseous acetylacetonates. In the first two groups its values mostly lie above the enthalpies. On r²SCAN+rVV10's structures the four shares were 4, 8, 50 and 52% in HSE06-D3(BJ); 11, 10, 39 and 46% in rev-vdW-DF2; 43, 42, 41 and 53% in RPBE; 4, 5, 35 and 24% in ωB97M-V.", "Energies are electronic ones, extrapolated to no smearing, with no zero-point, thermal or entropy terms and no spin–orbit coupling. They hold for this slab and coverage, and the slab's size wasn't varied for this case.", "These are differences between minima. No barrier was calculated, nor any decomposition of the ligands, and each gas is the one written molecule, though some would condense or form larger ones."], "values": [{"quantity": "energy to take up the last ligand from its acid", "definition": "[the surface with 1 Cl on its La atom and 1 F fewer] + HCl → [the surface with 2 Cl on its La atom and 2 F fewer] + HF", "eV": {"r²SCAN+rVV10": -0.13, "HSE06-D3(BJ)": -0.28, "rev-vdW-DF2": -0.08, "RPBE": 0.11, "ωB97M-V": -0.17}, "agreement": "The 4 methods with dispersion agree on the sign, and span 0.20 eV, or 154% of r²SCAN+rVV10's value. RPBE, without dispersion, has the opposite sign to r²SCAN+rVV10."}, {"quantity": "energy for the atom to leave with its ligands", "definition": "[the surface with 2 Cl on its La atom and 2 F fewer] → [the surface without its La atom and 3 F] + LaFCl₂", "eV": {"r²SCAN+rVV10": 6.64, "HSE06-D3(BJ)": 6.38, "rev-vdW-DF2": 5.69, "RPBE": 3.03, "ωB97M-V": 6.93}, "agreement": "The 4 methods with dispersion agree on the sign, and span 1.24 eV, or 19% of r²SCAN+rVV10's value. RPBE, without dispersion, has the same sign as r²SCAN+rVV10."}, {"quantity": "energy for the atom to leave as its plain halide", "definition": "[the starting surface] → [the surface without its La atom and 3 F] + LaF₃", "eV": {"r²SCAN+rVV10": 6.3, "HSE06-D3(BJ)": 5.88, "rev-vdW-DF2": 5.32, "RPBE": 3.04, "ωB97M-V": 6.5}, "agreement": "The 4 methods with dispersion agree on the sign, and span 1.18 eV, or 19% of r²SCAN+rVV10's value. RPBE, without dispersion, has the same sign as r²SCAN+rVV10."}, {"quantity": "energy of the whole removal from this site", "definition": "[the starting surface] + 2 HCl → [the surface without its La atom and 3 F] + LaFCl₂ + 2 HF", "eV": {"r²SCAN+rVV10": 6.36, "HSE06-D3(BJ)": 5.8, "rev-vdW-DF2": 5.51, "RPBE": 3.21, "ωB97M-V": 6.54}, "agreement": "The 4 methods with dispersion agree on the sign, and span 1.03 eV, or 16% of r²SCAN+rVV10's value. RPBE, without dispersion, has the same sign as r²SCAN+rVV10."}, {"quantity": "energy of the whole removal from the bulk crystal", "definition": "[one La atom's share of the bulk crystal] + 2 HCl → LaFCl₂ + 2 HF", "eV": {"r²SCAN+rVV10": 4.62, "HSE06-D3(BJ)": 4.33, "rev-vdW-DF2": 4.12, "RPBE": 2.55, "ωB97M-V": 4.77}, "agreement": "The 4 methods with dispersion agree on the sign, and span 0.65 eV, or 14% of r²SCAN+rVV10's value. RPBE, without dispersion, has the same sign as r²SCAN+rVV10."}, {"quantity": "energy to take up the last ligand from another reagent", "definition": "[the surface with 1 Cl on its La atom and 1 F fewer] + SiCl₄ → [the surface with 2 Cl on its La atom and 2 F fewer] + SiFCl₃", "eV": {"r²SCAN+rVV10": -0.68, "HSE06-D3(BJ)": -0.72, "rev-vdW-DF2": -0.56, "RPBE": -0.35, "ωB97M-V": -0.69}, "agreement": "The 4 methods with dispersion agree on the sign, and span 0.16 eV, or 24% of r²SCAN+rVV10's value. RPBE, without dispersion, has the same sign as r²SCAN+rVV10."}, {"quantity": "energy of the whole removal from this site by that reagent", "definition": "[the starting surface] + 2 SiCl₄ → [the surface without its La atom and 3 F] + LaFCl₂ + 2 SiFCl₃", "eV": {"r²SCAN+rVV10": 5.27, "HSE06-D3(BJ)": 4.93, "rev-vdW-DF2": 4.55, "RPBE": 2.29, "ωB97M-V": 5.5}, "agreement": "The 4 methods with dispersion agree on the sign, and span 0.95 eV, or 18% of r²SCAN+rVV10's value. RPBE, without dispersion, has the same sign as r²SCAN+rVV10."}], "states": {"about": "All of these are r²SCAN+rVV10's, unless a key names another method. An atom's number is its place in the cell, and a bonded neighbour is any atom within about 1.3 times the sum of the covalent radii. A slab's gap and edges are those of the whole thin slab at its k-points, surface states and underside included, so they aren't the material's own. Where a molecule has no bound empty level, its LUMO is a state of its box. The dipole is the whole cell's, and is positive where its positive end is on top. Numbers differ from state to state. Positions are those of the reacting atom, its ligands and their bonded neighbours, or of the atoms around a vacancy, with the vacuum along +z.", "each": [{"state": "the starting surface", "formula": "La₂₇F₈₁", "bonded_neighbours_Å": {"La27": "9 F at 2.37 to 2.97"}, "bonds_that_tie_it_to_the_surface_Å": {"La27": [2.37, 2.41, 2.42, 2.43, 2.48, 2.49, 2.51, 2.59, 2.97]}, "bader_charges_e": {"La27": 2.39}, "gap_eV": {"r²SCAN+rVV10": 6.93, "HSE06-D3(BJ)": 9.03}, "band_edges_from_the_vacuum_eV": {"r²SCAN+rVV10": {"highest_filled": -8.97, "lowest_empty": -2.04}, "HSE06-D3(BJ)": {"highest_filled": -10.04, "lowest_empty": -1.01}}, "dipole_e_Å": 0.01, "positions_Å": "La27 4.07 2.27 14.47; F65 6.55 1.16 13.26; F75 4.26 2.13 12.07; F83 3.93 4.47 13.26; F84 1.91 1.52 13.26; F85 4.13 0.00 13.67; F86 2.06 3.58 15.10; F87 6.19 3.58 14.66; F98 5.65 0.96 15.67; F99 2.54 0.83 15.67"}, {"state": "the surface with 1 Cl on its La atom and 1 F fewer", "formula": "La₂₇ClF₈₀", "other_starts_relaxed_by_dft_lie_higher_by_eV": [0.0, 0.0], "bonded_neighbours_Å": {"La27": "8 F at 2.42 to 2.82, Cl108 2.92"}, "bonds_that_tie_it_to_the_surface_Å": {"La27": [2.42, 2.43, 2.44, 2.44, 2.44, 2.49, 2.58, 2.82]}, "ligands'_bonds_to_metal_atoms_Å": ["Cl: Cl108–La7 3.07, Cl108–La19 3.11, Cl108–La27 2.92"], "rise_from_its_starting_place_Å": 0.01, "bader_charges_e": {"La27": 2.37, "Cl108": -0.75}, "gap_eV": {"r²SCAN+rVV10": 5.93, "HSE06-D3(BJ)": 7.7}, "dipole_e_Å": -0.13}, {"state": "the surface with 2 Cl on its La atom and 2 F fewer", "formula": "La₂₇Cl₂F₇₉", "other_starts_relaxed_by_dft_lie_higher_by_eV": [0.0, 0.0, 0.05], "bonded_neighbours_Å": {"La27": "F97 2.41, F82 2.43, F84 2.43, F74 2.44, F85 2.45, F86 2.52, F83 2.64, Cl107 2.92, Cl108 3.10"}, "bonds_that_tie_it_to_the_surface_Å": {"La27": [2.41, 2.43, 2.43, 2.44, 2.45, 2.52, 2.64]}, "ligands'_bonds_to_metal_atoms_Å": ["Cl: Cl107–La7 3.03, Cl107–La19 3.09, Cl107–La27 2.92", "Cl: Cl108–La5 3.03, Cl108–La22 2.92, Cl108–La27 3.10"], "rise_from_its_starting_place_Å": 0.02, "bader_charges_e": {"La27": 2.35, "Cl107": -0.74, "Cl108": -0.74, "sum over the ligands": -1.48}, "gap_eV": {"r²SCAN+rVV10": 5.87, "HSE06-D3(BJ)": 7.6}, "band_edges_from_the_vacuum_eV": {"r²SCAN+rVV10": {"highest_filled": -8.33, "lowest_empty": -2.46}, "HSE06-D3(BJ)": {"highest_filled": -8.98, "lowest_empty": -1.38}}, "dipole_e_Å": -0.29, "positions_Å": "La5 2.11 6.01 14.43; La7 6.14 -1.16 14.46; La19 8.29 2.33 14.51; La22 6.30 6.05 14.49; La27 3.98 2.41 14.50; F74 4.26 2.16 12.09; F82 3.77 4.50 13.28; F83 1.85 1.45 13.26; F84 4.20 0.10 13.79; F85 1.88 3.60 14.98; F86 6.18 3.60 14.17; F97 2.51 0.92 15.70; Cl107 5.99 1.26 16.27; Cl108 4.27 4.94 16.26"}, {"state": "HCl", "formula": "HCl", "bonded_neighbours_Å": {"H1": "Cl2 1.28"}, "bader_charges_e": {"H1": 0.29, "Cl2": -0.29}}, {"state": "HF", "formula": "HF", "bonded_neighbours_Å": {"H1": "F2 0.92"}, "bader_charges_e": {"H1": 0.72, "F2": -0.72}}, {"state": "the surface without its La atom and 3 F", "formula": "La₂₆F₇₈", "other_starts_relaxed_by_dft_lie_higher_by_eV": [0.05, 0.15], "bonded_neighbours_Å": {"F82": "La15 2.37, La26 2.47, La14 2.67", "F73": "La25 2.37, La26 2.58, La24 2.66", "F81": "La5 2.45, La24 2.46, La22 2.61", "F94": "La7 2.43, La19 2.55, La25 2.61", "F84": "La19 2.33, La22 2.37", "F83": "La7 2.31, La14 2.42", "F95": "La14 2.32, La15 2.37", "La15": "8 F at 2.37 to 2.96"}, "gap_eV": {"r²SCAN+rVV10": 6.39, "HSE06-D3(BJ)": 8.53}, "dipole_e_Å": 0.2, "positions_Å": "La15 0.14 2.26 14.46; F73 4.30 2.24 11.92; F81 4.04 4.77 13.41; F82 2.01 1.29 13.35; F83 4.10 -0.75 15.29; F84 -5.83 3.83 15.07; F94 6.53 1.07 13.49; F95 1.17 0.60 15.81"}, {"state": "LaFCl₂", "formula": "LaCl₂F", "bonded_neighbours_Å": {"La1": "F2 2.07, Cl3 2.60, Cl4 2.60"}, "bader_charges_e": {"La1": 2.14, "F2": -0.72, "Cl3": -0.71, "Cl4": -0.71}, "homo_lumo_gap_eV": {"r²SCAN+rVV10": 5.05, "HSE06-D3(BJ)": 5.61}, "positions_Å": "La1 7.54 8.59 8.44; F2 9.50 8.43 9.09; Cl3 6.43 6.32 7.83; Cl4 7.09 10.58 6.83"}, {"state": "LaF₃", "formula": "LaF₃", "bonded_neighbours_Å": {"La1": "F2 2.10, F3 2.10, F4 2.10"}, "bader_charges_e": {"La1": 2.24, "F4": -0.75}}, {"state": "SiCl₄", "formula": "SiCl₄", "bonded_neighbours_Å": {"Si1": "Cl3 2.02, Cl2 2.02, Cl5 2.02, Cl4 2.02"}, "bader_charges_e": {"Si1": 3.03, "Cl5": -0.76}}, {"state": "SiFCl₃", "formula": "SiCl₃F", "bonded_neighbours_Å": {"Si1": "F2 1.57, Cl3 2.01, Cl4 2.01, Cl5 2.01"}, "bader_charges_e": {"Si1": 3.14, "F2": -0.86, "Cl5": -0.76}}]}, "run_times": ["r²SCAN+rVV10 relaxation in our DFT code, with the learned potential PET-MAD choosing the steps, 14 runs (104 to 108 atoms): 36 to 135 s each on 16 vCPUs (AMD EPYC).", "r²SCAN+rVV10 single point in our DFT code, with a search for lower electronic states, 14 runs (104 to 108 atoms): 54 to 112 s each on 16 vCPUs (AMD EPYC).", "search for low forms with the learned potential PET-MAD and D3(BJ), 7 runs (104 to 108 atoms): 1,321 to 3,701 s each on 16 vCPUs (AMD EPYC, Intel Xeon).", "search for low forms with the learned potential PET-MAD and D3(BJ) (108 atoms): 1,878 s on 32 vCPUs (AMD EPYC).", "rev-vdW-DF2 single point in our DFT code, with a search for lower electronic states, 5 runs (104 to 108 atoms): 42 to 99 s each on 16 vCPUs (AMD EPYC).", "RPBE single point in our DFT code, with a search for lower electronic states, 5 runs (104 to 108 atoms): 34 to 88 s each on 16 vCPUs (AMD EPYC).", "HSE06-D3(BJ) single point in our DFT code, with a search for lower electronic states, 2 runs (104 to 108 atoms): 15 to 16 s each on one H100.", "ωB97M-V single point in our DFT code, with a search for lower electronic states, 5 runs (104 to 108 atoms): 33 to 40 s each on one H200.", "HSE06-D3(BJ) single point in our DFT code, with a search for lower electronic states, 3 runs (104 to 108 atoms): 15 to 19 s each on one H200.", "search for a molecule's low forms with the learned potential OrbMol-v2, 6 runs (2 to 5 atoms): 9 to 18 s each on 8 vCPUs (AMD EPYC).", "r²SCAN+rVV10 relaxation of a molecule in our DFT code, with the learned potential OrbMol-v2 choosing the steps, 6 runs (2 to 5 atoms): 12 to 40 s each on 16 vCPUs (AMD EPYC).", "r²SCAN+rVV10 single point of a molecule in our DFT code, with a search for lower electronic states, 6 runs (2 to 5 atoms): 30 to 59 s each on 8 vCPUs (AMD EPYC).", "rev-vdW-DF2 single point of a molecule in our DFT code, with a search for lower electronic states, 6 runs (2 to 5 atoms): 18 to 48 s each on 8 vCPUs (AMD EPYC).", "RPBE single point of a molecule in our DFT code, with a search for lower electronic states, 6 runs (2 to 5 atoms): 9 to 27 s each on 8 vCPUs (AMD EPYC).", "HSE06-D3(BJ) single point of a molecule in our DFT code, with a search for lower electronic states, 6 runs (2 to 5 atoms): 17 to 57 s each on 8 vCPUs (AMD EPYC).", "ωB97M-V single point of a molecule in our DFT code, with a search for lower electronic states, 6 runs (2 to 5 atoms): 60 to 118 s each on 8 vCPUs (AMD EPYC).", "r²SCAN+rVV10 single point of the bulk crystal in our DFT code, with a search for lower electronic states (24 atoms): 11 s on 16 vCPUs (AMD EPYC).", "rev-vdW-DF2 single point of the bulk crystal in our DFT code, with a search for lower electronic states (24 atoms): 9 s on 16 vCPUs (AMD EPYC).", "RPBE single point of the bulk crystal in our DFT code, with a search for lower electronic states (24 atoms): 9 s on 16 vCPUs (AMD EPYC).", "HSE06-D3(BJ) single point of the bulk crystal in our DFT code, with a search for lower electronic states (24 atoms): 364 s on 16 vCPUs (AMD EPYC).", "ωB97M-V single point of the bulk crystal in our DFT code, with a search for lower electronic states (24 atoms): 36 s on one H200."]}